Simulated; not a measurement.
{"material": "NbPt₂ on O-terminated diamond(001)", "family": "contacts to diamond", "design": {"semiconductor": "diamond", "face": "(001)", "contact": "NbPt2", "termination": "O"}, "name": "NbPt₂ on O-terminated diamond(001)", "semiconductor": "diamond", "semiconductor_face": "(001)", "contact": "NbPt2", "contact_structure": "relaxed from COD 1523673", "contact_space_group": "Immm", "spin": "none, so any magnetic order is left out", "terminating_element": "O", "segregated_element": null, "method": "Periodic cells of alternating semiconductor and contact, each with two interfaces and its own orientation of the contact, which takes the strain. The learned potential PET-MAD chose each cell's endings and arrangement. Our DFT code then relaxed all but the semiconductor's middle in r²SCAN (PAW, 480 eV). A barrier joins r²SCAN's Fermi level to the bulk's HSE06 band edges through the electrostatic potential in that middle, with spin–orbit coupling in the valence edge. It and the interface energy are means of the cell's two interfaces. The interface energy is against the bulk semiconductor and the strained contact, whose strain energy is the learned potential's, at the chemical potentials given, which are in the middle of any range that is left free, and against the pure element for any added atoms. That with no reservoir has each cell at the potentials that favour it least, of those that the two crystals allow. A relaxation has settled once its forces are under 0.12 eV/Å and the next step promises under 0.03 eV, or once they are under 0.35 eV/Å and two steps have gained under 0.03 eV.", "check_against_measurements": {"summary": "This method failed its comparison with measurements on such contacts. Against published hole barriers of 38 contacts on bare or terminated diamond, it was 0.62 eV off (root mean square), and 0.31 eV too high on average. The difference between two contacts or terminations was 0.66 eV off, which ties with the 0.67 eV of predicting none. Compounds and interface energies are unchecked. That comparison came before terminated faces were made to keep their order, and a rerun of most of those cases was no better. The calculated gap is 5.30 eV, against a measured 5.47 (as quoted by Baumann and Nemanich, Journal of Applied Physics 83, 2072, 1998). So these values are this method's, and aren't known to be a real contact's.", "properties": {}}, "notes": ["with one cell, the barrier is that of the arrangement found, and another search could give a different one", "the interface energy includes the added atoms' binding, against their own gas or crystal, so it can be negative", "every interface is clean and at 0 K; the search lets the outer 3 to 4 Å of each crystal mix, which for a reactive metal can take up most or all of the contact, as that may be only 11 Å thick", "the search is short and can miss the lowest arrangement, and the barriers have no image lowering or band bending", "the k-mesh is shifted to leave out the zone's centre, so states at a band's very edge aren't sampled; a negative barrier means that the Fermi level lies in the band, and its size is rough", "VASP supplied the band edges' small steps from the k-mesh to the true extrema, and the spin–orbit shift", "each face has one terminating atom for each of its outer atoms, and the search favoured arrangements that keep that layer on it under the contact"], "electron_barrier_eV": 3.77, "hole_barrier_eV": 1.53, "hse06_band_gap_eV": 5.3, "interface_energy_J_per_m2": -2.61, "interface_energy_with_no_reservoir_J_per_m2": -2.13, "values_are": "means over the cells", "cells_without_a_result": 0, "barrier_standard_error_eV": 0.52, "barrier_standard_error_is": "from the 0.52 eV by which such a contact's cells usually scatter", "chemical_potentials_against_the_elements_eV": {"C": 0.0, "Nb": -1.16, "Pt": -0.58}, "cells": [{"contact_face": "(011)", "contact_strains_percent": [2.7, -6.4], "area_angstrom2": 38.0, "formula": "C126Nb11O12Pt18", "electron_barrier_eV": 3.77, "hole_barrier_eV": 1.53, "interface_energy_J_per_m2": -2.61, "rough_electron_barriers_at_the_semiconductors_upper_and_lower_faces_from_the_field_in_its_middle_eV": [3.66, 3.88], "k_mesh": [6, 4, 1], "largest_force_eV_per_angstrom": 0.306, "relaxation_settled": true, "thickest_mixed_layer_angstrom": 0.0, "contact_atoms": 29, "contact_atoms_over_3.6_angstrom_from_the_semiconductors": 24, "structure_from_the_learned_potential": {"lattice_angstrom": [[-5.035, 0.0, 0.0], [-2.518, -7.553, 0.0], [0.379, 0.718, 33.828]], "species": ["Pt", "Pt", "Pt", "Pt", "Pt", "Pt", "Nb", "Nb", "O", "O", "O", "O", "O", "O", "C", "C", "C", "C", "C", "C", "C", "C", "C", "C", "C", "C", "C", "C", "C", "C", "C", "C", "C", "C", "C", "C", "C", "C", "C", "C", "C", "C", "C", "C", "C", "C", "C", "C", "C", "C", "C", "C", "C", "C", "C", "C", "C", "C", "C", "C", "C", "C", "C", "C", "C", "C", "C", "C", "C", "C", "C", "C", "C", "C", "C", "C", "C", "C", "C", "C", "C", "C", "C", "C", "C", "C", "C", "C", "C", "C", "C", "C", "C", "C", "C", "C", "C", "C", "C", "C", "C", "C", "C", "C", "C", "C", "C", "C", "C", "C", "C", "C", "C", "C", "C", "C", "C", "C", "C", "C", "C", "C", "C", "C", "C", "C", "C", "C", "C", "C", "C", "C", "C", "C", "C", "C", "C", "C", "C", "C", "O", "O", "O", "O", "O", "O", "Nb", "Nb", "Nb", "Pt", "Pt", "Pt", "Pt", "Pt", "Pt", "Nb", "Nb", "Nb", "Pt", "Pt", "Pt", "Pt", "Pt", "Pt", "Nb", "Nb", "Nb"], "cartesian_positions_angstrom": [[-4.558, -2.517, -12.842], [-3.656, -5.023, -12.743], [-0.353, -0.019, -12.686], [-6.192, -4.366, -11.759], [-5.407, -6.918, -11.747], [-2.142, -1.917, -11.762], [-2.708, -6.009, -10.334], [-4.856, -1.538, -10.328], [-1.19, -0.119, -9.368], [-6.377, -7.458, -9.364], [-1.14, -2.526, -9.266], [-6.419, -5.036, -9.251], [-3.676, -2.523, -9.232], [-3.881, -5.063, -9.22], [-1.251, -0.409, -7.999], [-6.312, -7.145, -7.995], [-1.234, -2.127, -7.969], [-6.316, -5.429, -7.958], [-3.755, -2.944, -7.943], [-3.799, -4.621, -7.937], [-5.041, -7.555, -7.188], [-2.525, -7.556, -7.15], [-2.501, -2.536, -7.137], [-5.053, -5.022, -7.126], [-5.021, -2.516, -7.119], [-2.528, -5.038, -7.112], [-2.566, -1.264, -6.252], [-4.973, -1.255, -6.235], [-4.987, -6.295, -6.246], [-2.585, -6.302, -6.234], [-5.094, -3.774, -6.217], [-2.456, -3.782, -6.22], [-1.256, -1.254, -5.366], [-6.302, -6.303, -5.365], [-3.773, -3.774, -5.352], [-3.771, -1.258, -5.332], [-3.783, -6.298, -5.325], [-1.26, -3.779, -5.313], [-1.258, -0.005, -4.453], [-3.777, 0.001, -4.454], [-3.778, -5.03, -4.451], [-6.294, -5.045, -4.451], [-3.774, -2.521, -4.448], [-1.26, -2.514, -4.449], [-5.036, -5.036, -3.561], [-5.036, -2.518, -3.561], [-2.518, -5.036, -3.561], [-2.518, -2.518, -3.561], [-2.518, 0.0, -3.561], [0.0, 0.0, -3.561], [-5.036, -3.777, -2.67], [-5.036, -1.259, -2.67], [-2.518, -3.777, -2.67], [-2.518, -1.259, -2.67], [-5.036, -6.294, -2.67], [-2.518, -6.294, -2.67], [-3.777, -6.294, -1.78], [-3.777, -3.777, -1.78], [-6.294, -6.294, -1.78], [-6.294, -3.777, -1.78], [-1.259, -1.259, -1.78], [-3.777, -1.259, -1.78], [-3.777, -5.036, -0.89], [-3.777, -2.518, -0.89], [-6.294, -5.036, -0.89], [-1.259, -2.518, -0.89], [-1.259, 0.0, -0.89], [-3.777, 0.0, -0.89], [-2.518, -7.553, 0.0], [-2.518, -5.036, 0.0], [-5.036, -7.553, 0.0], [-5.036, -5.036, 0.0], [-5.036, -2.518, 0.0], [-2.518, -2.518, 0.0], [-2.518, -6.294, 0.89], [-2.518, -3.777, 0.89], [-5.036, -6.294, 0.89], [-5.036, -3.777, 0.89], [-5.036, -1.259, 0.89], [-2.518, -1.259, 0.89], [-3.777, -1.259, 1.78], [-6.294, -6.294, 1.78], [-1.259, -1.259, 1.78], [-3.777, -6.294, 1.78], [-3.777, -3.777, 1.78], [-1.259, -3.777, 1.78], [-6.294, -7.553, 2.67], [-6.294, -5.036, 2.67], [-3.777, -7.553, 2.67], [-3.777, -5.036, 2.67], [-3.777, -2.518, 2.67], [-1.259, -2.518, 2.67], [-2.518, -2.518, 3.561], [-5.036, -7.553, 3.561], [-5.036, -2.518, 3.561], [-2.518, -7.553, 3.561], [-2.518, -5.036, 3.561], [-5.036, -5.036, 3.561], [-2.522, -3.773, 4.449], [-5.037, -1.258, 4.447], [-5.036, -3.78, 4.444], [-2.518, -6.291, 4.451], [-5.038, -6.297, 4.446], [-2.519, -1.264, 4.451], [-1.256, -1.26, 5.336], [-6.292, -3.778, 5.332], [-3.784, -3.765, 5.336], [-3.78, -6.288, 5.332], [-3.782, -1.254, 5.336], [-6.293, -6.292, 5.336], [-1.261, 0.001, 6.22], [-3.783, -0.001, 6.229], [-3.785, -5.023, 6.221], [-6.297, -5.032, 6.228], [-1.25, -2.522, 6.225], [-3.794, -2.511, 6.23], [-2.518, -2.51, 7.07], [-5.034, -7.53, 7.101], [-2.527, -5.045, 7.097], [-0.009, -0.019, 7.126], [-5.039, -4.999, 7.126], [-5.045, -2.51, 7.172], [-2.518, -1.255, 7.932], [-2.52, -3.772, 7.94], [-5.04, -6.216, 7.991], [-2.523, -6.356, 7.992], [-5.041, -1.257, 8.085], [-5.044, -3.76, 8.09], [-6.299, -6.281, 8.882], [-3.702, -1.256, 8.89], [-3.784, -6.284, 8.902], [-3.707, -3.771, 8.912], [-1.34, -3.763, 8.927], [-1.347, -1.246, 8.921], [-5.89, -7.531, 9.667], [-6.7, -5.04, 9.716], [-3.354, -5.042, 9.711], [-3.366, -2.513, 9.727], [-4.238, -7.523, 9.728], [-1.715, -2.498, 9.754], [-3.859, -0.044, 10.947], [-6.332, -5.05, 11.052], [-3.767, -2.531, 11.056], [-3.677, -5.062, 11.049], [-3.938, -7.546, 11.082], [-1.404, -2.481, 11.106], [-2.491, -6.442, 12.113], [-2.53, -3.802, 12.316], [-2.77, -1.151, 12.314], [-0.631, -0.844, 13.755], [-4.957, -3.354, 13.757], [-4.337, -5.912, 13.798], [-1.799, -5.186, 14.665], [-2.492, -2.627, 14.797], [-3.353, -0.138, 14.919], [-3.292, -7.003, 16.149], [-4.167, -4.496, 16.121], [-4.984, -1.988, 16.166], [-5.811, -6.36, 17.334], [-1.645, -3.872, 17.269], [-2.459, -1.334, 17.32], [-3.337, -5.655, 18.58], [-4.206, -3.156, 18.542], [-5.026, -0.621, 18.567], [-4.998, -7.541, 19.746], [-5.836, -5.027, 19.781], [-1.678, -2.528, 19.715]]}, "structure_relaxed_in_r2scan": {"lattice_angstrom": [[-5.035, 0.0, 0.0], [-2.518, -7.553, 0.0], [0.335, 0.721, 33.812]], "species": ["Pt", "Pt", "Pt", "Pt", "Pt", "Pt", "Nb", "Nb", "O", "O", "O", "O", "O", "O", "C", "C", "C", "C", "C", "C", "C", "C", "C", "C", "C", "C", "C", "C", "C", "C", "C", "C", "C", "C", "C", "C", "C", "C", "C", "C", "C", "C", "C", "C", "C", "C", "C", "C", "C", "C", "C", "C", "C", "C", "C", "C", "C", "C", "C", "C", "C", "C", "C", "C", "C", "C", "C", "C", "C", "C", "C", "C", "C", "C", "C", "C", "C", "C", "C", "C", "C", "C", "C", "C", "C", "C", "C", "C", "C", "C", "C", "C", "C", "C", "C", "C", "C", "C", "C", "C", "C", "C", "C", "C", "C", "C", "C", "C", "C", "C", "C", "C", "C", "C", "C", "C", "C", "C", "C", "C", "C", "C", "C", "C", "C", "C", "C", "C", "C", "C", "C", "C", "C", "C", "C", "C", "C", "C", "C", "C", "O", "O", "O", "O", "O", "O", "Nb", "Nb", "Nb", "Pt", "Pt", "Pt", "Pt", "Pt", "Pt", "Nb", "Nb", "Nb", "Pt", "Pt", "Pt", "Pt", "Pt", "Pt", "Nb", "Nb", "Nb"], "cartesian_positions_angstrom": [[-4.551, -2.523, -12.795], [-3.66, -5.019, -12.735], [-0.348, -0.02, -12.709], [-6.195, -4.373, -11.763], [-5.382, -6.913, -11.73], [-2.127, -1.91, -11.723], [-2.69, -5.974, -10.345], [-4.839, -1.504, -10.328], [-1.191, -0.093, -9.372], [-6.365, -7.437, -9.358], [-1.137, -2.506, -9.288], [-6.401, -5.013, -9.253], [-3.657, -2.487, -9.225], [-3.891, -5.081, -9.207], [-1.247, -0.409, -8.004], [-6.299, -7.139, -7.988], [-1.232, -2.128, -7.977], [-6.318, -5.419, -7.957], [-3.756, -2.93, -7.944], [-3.804, -4.628, -7.932], [-5.032, -7.549, -7.187], [-2.511, -7.555, -7.152], [-2.499, -2.529, -7.137], [-5.054, -5.02, -7.122], [-5.026, -2.513, -7.121], [-2.532, -5.035, -7.112], [-2.565, -1.252, -6.25], [-4.971, -1.255, -6.231], [-4.986, -6.296, -6.243], [-2.58, -6.299, -6.232], [-5.093, -3.768, -6.217], [-2.46, -3.777, -6.218], [-1.256, -1.251, -5.366], [-6.296, -6.297, -5.361], [-3.777, -3.779, -5.348], [-3.767, -1.256, -5.328], [-3.782, -6.296, -5.326], [-1.258, -3.773, -5.313], [-1.263, -0.003, -4.453], [-3.773, 0.005, -4.454], [-3.778, -5.034, -4.447], [-6.294, -5.039, -4.448], [-3.775, -2.522, -4.449], [-1.259, -2.507, -4.451], [-5.036, -5.036, -3.561], [-5.036, -2.518, -3.561], [-2.518, -5.036, -3.561], [-2.518, -2.518, -3.561], [-2.518, 0.0, -3.561], [0.0, 0.0, -3.561], [-5.036, -3.777, -2.67], [-5.036, -1.259, -2.67], [-2.518, -3.777, -2.67], [-2.518, -1.259, -2.67], [-5.036, -6.294, -2.67], [-2.518, -6.294, -2.67], [-3.777, -6.294, -1.78], [-3.777, -3.777, -1.78], [-6.294, -6.294, -1.78], [-6.294, -3.777, -1.78], [-1.259, -1.259, -1.78], [-3.777, -1.259, -1.78], [-3.777, -5.036, -0.89], [-3.777, -2.518, -0.89], [-6.294, -5.036, -0.89], [-1.259, -2.518, -0.89], [-1.259, 0.0, -0.89], [-3.777, 0.0, -0.89], [-2.518, -7.553, 0.0], [-2.518, -5.036, 0.0], [-5.036, -7.553, 0.0], [-5.036, -5.036, 0.0], [-5.036, -2.518, 0.0], [-2.518, -2.518, 0.0], [-2.518, -6.294, 0.89], [-2.518, -3.777, 0.89], [-5.036, -6.294, 0.89], [-5.036, -3.777, 0.89], [-5.036, -1.259, 0.89], [-2.518, -1.259, 0.89], [-3.777, -1.259, 1.78], [-6.294, -6.294, 1.78], [-1.259, -1.259, 1.78], [-3.777, -6.294, 1.78], [-3.777, -3.777, 1.78], [-1.259, -3.777, 1.78], [-6.294, -7.553, 2.67], [-6.294, -5.036, 2.67], [-3.777, -7.553, 2.67], [-3.777, -5.036, 2.67], [-3.777, -2.518, 2.67], [-1.259, -2.518, 2.67], [-2.518, -2.518, 3.561], [-5.036, -7.553, 3.561], [-5.036, -2.518, 3.561], [-2.518, -7.553, 3.561], [-2.518, -5.036, 3.561], [-5.036, -5.036, 3.561], [-2.518, -3.774, 4.453], [-5.035, -1.258, 4.453], [-5.036, -3.778, 4.454], [-2.522, -6.292, 4.45], [-5.041, -6.297, 4.45], [-2.517, -1.262, 4.452], [-1.255, -1.259, 5.344], [-6.292, -3.779, 5.34], [-3.779, -3.769, 5.345], [-3.782, -6.286, 5.338], [-3.78, -1.253, 5.346], [-6.299, -6.289, 5.341], [-1.259, 0.004, 6.224], [-3.781, 0.005, 6.236], [-3.783, -5.028, 6.232], [-6.3, -5.032, 6.235], [-1.252, -2.522, 6.232], [-3.787, -2.51, 6.242], [-2.513, -2.519, 7.085], [-5.03, -7.531, 7.105], [-2.526, -5.044, 7.112], [-0.009, -0.023, 7.134], [-5.04, -5.005, 7.135], [-5.044, -2.513, 7.183], [-2.517, -1.257, 7.942], [-2.52, -3.775, 7.954], [-5.036, -6.22, 8.002], [-2.521, -6.355, 8.002], [-5.038, -1.26, 8.097], [-5.041, -3.77, 8.108], [-6.297, -6.278, 8.896], [-3.706, -1.257, 8.905], [-3.782, -6.288, 8.92], [-3.708, -3.775, 8.928], [-1.335, -3.764, 8.94], [-1.338, -1.252, 8.94], [-5.886, -7.533, 9.675], [-6.706, -5.04, 9.734], [-3.341, -5.044, 9.729], [-3.358, -2.516, 9.746], [-4.24, -7.529, 9.747], [-1.725, -2.506, 9.774], [-3.851, -0.05, 10.956], [-6.33, -5.06, 11.072], [-3.743, -2.521, 11.08], [-3.671, -5.056, 11.071], [-3.958, -7.539, 11.102], [-1.418, -2.481, 11.129], [-2.503, -6.462, 12.105], [-2.507, -3.793, 12.39], [-2.798, -1.133, 12.391], [-0.602, -0.856, 13.72], [-4.943, -3.367, 13.706], [-4.32, -5.935, 13.799], [-1.76, -5.209, 14.666], [-2.453, -2.633, 14.829], [-3.338, -0.159, 14.952], [-3.268, -7.007, 16.169], [-4.134, -4.483, 16.109], [-4.991, -1.995, 16.171], [-5.809, -6.341, 17.322], [-1.661, -3.867, 17.264], [-2.464, -1.319, 17.339], [-3.366, -5.655, 18.585], [-4.238, -3.167, 18.555], [-5.032, -0.616, 18.569], [-5.032, -7.543, 19.763], [-5.893, -5.036, 19.791], [-1.708, -2.519, 19.714]]}}], "notes_on_the_results": {"notes": ["the search could add or remove atoms at the chemical potentials given, as if from a reservoir, and the interface energy includes what that gained; had the two crystals been their only source, with pure elements left over, the same cells would give −2.13 J/m², or less if those elements reacted in turn"]}, "run_times": ["structure search with the learned potential PET-MAD (167 atoms): 1,016 s on 16 vCPUs (AMD EPYC).", "r²SCAN relaxation in our DFT code (167 atoms): 149 s on 16 vCPUs (Intel Xeon).", "r²SCAN single point in our DFT code (167 atoms): 572 s on 16 vCPUs (Intel Xeon)."]}